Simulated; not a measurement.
{"formula": "YbPdSb", "space_group": "F-43m", "property": "optical response and colour of a metal", "method": {"name": "r²SCAN", "program": "dft", "known_error": "In our tests on 21 metals, its reflectance near 633 nm missed the measured one by 4 percentage points in the median, but by 19 to 28 in copper, TiN and AuAl₂, and in an earlier test by 38 in VN."}, "notes": ["The spectrum is that of independent particles, without local fields or spin–orbit coupling. The free electrons' damping isn't calculated, but taken as 0.1 eV. The transitions between bands are smeared by 0.1 eV, and their lifetimes, which would smooth peaks and dips, are left out.", "A reflectance is a flat surface's at normal incidence, and the colour is that of its mirror reflection in daylight. They and ε are means over polarisations. The film is free-standing and has that mean ε, and the sunlight is AM1.5G. The sphere is far smaller than the wavelength, and a value for a range is a mean over photon energy.", "These are the figures of the magnetic order that is given, and can change much with that order. The plasma energy and colour can be far off if the moments are false. Correlation, which makes the electrons of a narrow f band heavier, is left out, so the real plasma energies are probably lower. r²SCAN misplaces the f levels of Yb, so the transitions from or to them are unreliable.", "The lowest plasmon is taken as the first energy at which ε₁ rises through zero with an ε₂ under 2, or under 5 if that zero is sharp. The strongest peak of energy loss can lie far higher. Over 8 eV ε₁ often grazes zero, so the plasmon can be many eV wide, and another zero could have counted. Its energy hasn't been tested against measurement.", "The remaining notes are on the crystal's structure and ground state.", "A real form can lie above another if it is made at high pressure or temperature. DFT can also misrank two forms, as r²SCAN puts rutile above anatase, and hcp Co above bcc.", "r²SCAN binds trivalent Yb too weakly, by about 0.6 eV for each Yb atom beyond its usual error, and divalent YbCl₂ by 0.4, in our tests against measurement. It also puts Yb's filled 4f levels too high, which narrows the gap of a compound of divalent Yb or closes it.", "r²SCAN can give a metal moments that are too large, or that the real one lacks, and can choose the wrong order."], "caution": "The crystal's structure or ground state is in some doubt; see the notes after the results.", "values": {"unscreened_plasma_energy_of_free_electrons_eV": 3.49, "lowest_plasmon_eV": 13.84, "interband_onset_eV": null, "reflectance_percent": {"450 nm": 38, "550 nm": 32, "633 nm": 28, "650 nm": 27}, "permittivity_at_633_nm": {"ε1": 9.2, "ε2": 4.1}, "interband_ε2": {"0.5 eV": 20, "0.75 eV": 7.8, "1 eV": 5.3, "1.25 eV": 3.1, "1.5 eV": 1.4, "2 eV": 4.2, "3 eV": 12, "5 eV": 11}, "colour_CIELAB": {"L*": 63, "a*": -1, "b*": -8, "C*": 8}, "sunlight_absorbed_by_an_opaque_piece_percent": 61, "daylight_through_a_10_nm_film_percent": 51, "absorption_of_a_small_sphere_in_water_um2_per_um3": {"400 to 700 nm": 8.0, "700 to 1350 nm": 14}, "mean_interband_ε2_from_800_to_2500_nm": 5.9}, "structure": {"cell": {"a": 6.57}, "sites": [["Yb", "4a", 0, 0, 0], ["Pd", "4c", 0.25, 0.25, 0.25], ["Sb", "4b", 0.5, 0.5, 0.5]], "relaxed_in": "r²SCAN", "starting_structure": "a measured one from the Crystallography Open Database"}, "ground_state": {"method": "r²SCAN", "program": "dft", "energy_above_hull_meV_per_atom": 29, "magnetic_order": "ferromagnetic"}, "notes_on_the_results": {"notes": ["The mean ε₁ first rises through zero at 1.35 eV, but with an ε₂ of 2.8 that is too damped to count as a plasmon. With such a loss a zero counts only if its width is under a fifth of its energy, and this one's width is 0.32 eV. The lowest zero that is sharp, or has little loss, is the plasmon at 13.84 eV.", "Up to 8 eV, the mean ε₂ of the transitions between bands has local peaks of 12 at 3.0 eV, 14 at 4.5 eV and 8.8 at 6.4 eV. It is already over 1 at 0.3 eV, the lowest energy that is looked at, so no onset is given. A clear window, in which it stays under 1 just above the plasmon, is looked for only where the plasmon lies under 5 eV.", "Between 0.5 and 5 eV, a small sphere of it in water absorbs with its most prominent peak at 1.23 eV, where its cross-section for each volume is 30 μm² per μm³ and ε is −2.3 + 3.9i. By 5 eV that cross-section has risen further, to 46. The sphere's plasmon needs ε₁ near −3.5 and a small ε₂.", "The remaining notes are on the crystal's structure and ground state.", "Its volume ends 5% larger than in the measured structure from which it began, which is beyond the usual error.", "The crystal lies 29 meV per atom above another structure of this formula, one from the Materials Project in space group Pnma.", "Spin–orbit coupling takes the ground state's density of states at the Fermi level from 2.14 to 3.67 per eV per atom. So large a change may come from a sharp peak, and is then unreliable.", "Spin–orbit coupling takes the ground state's largest spin moment from 0.47 to 0.30 μB."]}, "run_times": {"this_property": ["r²SCAN single point with independent-particle optics (3 atoms, 14×14×14 k-mesh, 31 empty bands, k·p interpolation between the k-points, spin-polarised): 4.8 min on 4 vCPUs (AMD EPYC)."]}}